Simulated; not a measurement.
{"formula": "V2MoFe", "space_group": "P4/mmm", "property": "Bader charges", "method": {"name": "r²SCAN, with Bader's analysis of the density", "program": "our DFT code", "known_error": "In our tests on over 100 crystals, our DFT code's and VASP's mean charges of an element differed by 0.01 e in the median, and by about 0.3 e at most, in perchlorates, where our DFT code's match a calculation with all the electrons."}, "notes": ["A Bader charge is not an oxidation state: in a salt it's usually smaller, and in an alloy it also counts how the atoms share the space.", "Our own script averages the atoms' charges, and gives any maximum of the density on a bond between two like atoms of a non-metal or metalloid to those atoms.", "Electrons between the atoms, as in an electride, count as an atom's unless the density has a maximum there.", "The remaining notes are on the crystal's structure and ground state.", "r²SCAN puts the magnetic metals Cr, Fe and Co too low in energy beside many of their compounds, so one that has been made can seem unstable, most of all where that element is among its competing phases.", "r²SCAN can give a metal moments that are too large, or that the real one lacks, and can choose the wrong order."], "values": {"mean_charges_e": {"V": 0.72, "Mo": -0.68, "Fe": -0.75}, "mean_basin_volumes_Å3": {"V": 10.8, "Mo": 17.5, "Fe": 15.0}}, "structure": {"cell": {"a": 3.028, "c": 5.908}, "sites": [["V", "2g", 0, 0, 0.2547], ["Mo", "1c", 0.5, 0.5, 0], ["Fe", "1d", 0.5, 0.5, 0.5]], "relaxed_in": "r²SCAN", "starting_structure": "a calculated one from the Alexandria database"}, "ground_state": {"method": "r²SCAN", "program": "our DFT code", "energy_above_hull_meV_per_atom": 45, "magnetic_order": "ferrimagnetic"}, "notes_on_the_results": {"notes": ["The remaining notes are on the crystal's structure and ground state.", "Another structure of this formula, one built by analogy with a form of V₂CrFe, in space group Fm-3m, lies 13 meV per atom below the crystal."]}, "run_times": {"this_property": ["Our DFT code, r²SCAN single point with Bader charges (4 atoms, 3,872 k-points, spin-polarised): 1.7 min on 4 vCPUs (Intel Xeon)."]}}